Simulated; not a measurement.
{"material": "amorphous SiO₂/largely crystalline HfO₂ with an oxide layer of 75% Gd and 25% V", "family": "dipole layers between amorphous silica and largely crystalline hafnia", "design": {"dopant": "V", "codopant": "Gd", "share": 75}, "added_cations_1e14_per_cm2": {"Gd": 5.44, "V": 1.81}, "method": "Learned potentials made this structure. NEP89 quenched the two films, and PET-MAD relaxed them, and then, with every mass set to 25 u, melted the middle of the stack at 5000 K, held it at 3200 K for 4.5 ps, cooled it to 1400 K in 9 ps and then to 100 K, and relaxed it. r²SCAN in VASP at 420 eV (PAW, Γ point, dipole correction) then relaxed it for up to 12 steps, towards 0.12 eV/Å. Atoms tagged 0 stayed where the potentials put them, and those tagged 2 moved as one body. A threshold shift is the vacuum step of a blank, which is the same stack with a layer of HfO₂, less this stack's. The learned potential is poor for open 4f shells, so it melted Y in place of Gd, and only the DFT relaxation tells the two apart. There Gd is trivalent, with its 4f electrons held in the core, so their levels are left out of the gap. Our DFT code has no PAW file of Eu, Gd or Yb with 4f in the core, so VASP calculated these cells. The undoped ones are our DFT code's.", "check_against_measurements": "This method missed its check: for six elements, differences between mean shifts were 0.32 V off, where 0.25 was allowed and predicting no change gives 0.44. That supports a large change's direction, and not its size. The other quantities are unchecked. Measured with Gd alone, in other stacks: about −0.35 V from a cap of unknown dose, though +0.11 V without the gate's silicon overlayer (Caraveo-Frescas et al., Applied Physics Letters, 2012). No measured shift was compared for V.", "limits": "There is no silicon channel, gate metal or fixed charge, and the layer was put at the interface by hand. The potentials have no explicit long-range electrostatics. PET-MAD's energies favour large dipoles more than r²SCAN's do, so it probably exaggerates differences between layers. The slab's free faces can set its gap. The melt's height is fixed by an assumed volume for each oxide, which the added thickness mostly repeats.", "note": "This is one small glass. Its step scatters from glass to glass by 0.6 to 1.2 V, depending on the layer, so only the mean of many is a prediction. A state's shares are of its weight inside VASP's PAW spheres, and another division would give other shares.", "zero_of_the_shifts": "The blank only adds HfO₂ to HfO₂, which should shift nothing, yet its vacuum step lies 0.26 ± 0.05 V from that of the stack with no layer, for an unknown cause. So the zero of these shifts is unsure by about that much, and those from the blank were mostly more negative than the measured ones.", "threshold_shift_of_all_cells_V": {"mean": -0.349, "standard_error": 0.066, "cells": 128, "mean_from_the_stack_with_no_layer": -0.084}, "r2SCAN": {"vacuum_step_hafnia_less_silica_eV": -0.614, "slab_gap_eV": 2.625, "highest_filled_state_shares": {"Si": 0.0, "O": 0.95, "Hf": 0.05, "V": 0.0, "Gd": 0.0}, "lowest_empty_state_shares": {"Si": 0.0, "O": 0.17, "Hf": 0.03, "V": 0.77, "Gd": 0.02}, "threshold_shift_V": -0.866, "largest_force_left_eV_per_angstrom": 0.575, "dopants": {"Gd": {"effective_coordination_number": 5.86, "oxygen_bond_angstrom": 2.311, "share_of_its_oxygens_on_Si": 0.23, "share_of_its_oxygens_on_Hf": 0.77}, "V": {"effective_coordination_number": 3.92, "oxygen_bond_angstrom": 1.718, "share_of_its_oxygens_on_Si": 0.12, "share_of_its_oxygens_on_Hf": 0.62}}, "Si_O_Si_bridges": 44, "oxygens_on_one_Si": 8, "O_O_bonds": 0}, "structure_from_the_learned_potentials": {"cell_angstrom": [10.5, 10.5, 29.0], "elements": "Si O Si O O O O O O Si O O Si O O O Si O O O Si O O O Si O O O O O Si O Si Si Si Si Si Si O O O O O Si Si O O O Si O O Si O Si Si O O Si O Si O O O O Si O O O O O Si O O Hf O O O O O O O O Hf Hf O Hf O O Hf O O O O O O O O O Hf Hf Hf Hf Hf Hf Hf O Hf O O O O O Hf Hf Hf Hf O O O Hf O O O Hf O O O Hf O O O O O Hf Hf O O O O Hf O Hf O O O O V O Gd O O O O O O O O Gd Gd O O O V Gd Gd Gd", "tags": "0010100110000100011111110000010100001110001101101101011001100100011011102112212211121121212121122212121112211112112122112222112222121221121212211111111111111111111111", "positions_angstrom": [[4.132, 8.754, 5.714], [2.688, 8.373, 5.012], [1.165, 0.217, 11.581], [7.721, 10.191, 6.075], [5.493, 10.121, 17.917], [3.812, 10.216, 6.322], [1.936, 1.716, 5.832], [3.838, 2.813, 10.007], [4.389, 8.882, 12.004], [5.612, 3.394, 6.426], [0.353, 2.418, 7.922], [10.269, 0.332, 6.428], [8.254, 7.881, 8.249], [9.356, 2.767, 10.166], [8.756, 3.938, 7.684], [3.432, 5.638, 8.132], [9.342, 2.672, 8.516], [1.675, 1.188, 10.352], [9.958, 6.961, 11.568], [5.612, 4.131, 12.683], [3.719, 7.512, 11.425], [5.498, 4.865, 10.12], [7.901, 1.697, 12.242], [1.225, 6.729, 9.71], [0.407, 1.832, 6.384], [3.043, 1.366, 8.102], [9.001, 9.326, 8.232], [4.945, 4.82, 6.002], [0.233, 7.231, 5.334], [0.792, 9.212, 10.994], [9.237, 6.753, 5.772], [3.615, 7.591, 9.792], [8.638, 3.799, 6.058], [2.546, 6.866, 8.757], [3.883, 5.871, 6.577], [1.753, 7.31, 5.859], [0.877, 7.574, 11.08], [6.588, 1.325, 11.451], [4.008, 0.122, 10.079], [9.83, 2.774, 5.557], [2.514, 5.866, 5.682], [5.71, 3.415, 8.03], [7.523, 3.538, 14.703], [5.857, 10.044, 16.273], [7.04, 8.724, 5.856], [6.378, 2.403, 10.295], [2.23, 0.22, 12.764], [8.46, 1.379, 8.038], [5.303, 3.375, 9.577], [10.296, 0.99, 12.015], [4.424, 7.41, 6.602], [8.321, 7.141, 11.424], [5.634, 8.903, 5.052], [5.876, 5.314, 11.619], [9.359, 2.272, 11.746], [9.16, 6.843, 7.395], [8.917, 5.226, 5.344], [3.102, 1.402, 9.672], [6.503, 10.297, 10.835], [3.354, 1.25, 6.533], [6.888, 8.104, 7.378], [8.042, 7.512, 9.827], [7.098, 3.296, 5.761], [4.581, 2.198, 6.022], [8.854, 0.055, 7.188], [0.35, 3.131, 18.308], [5.16, 1.006, 12.348], [1.863, 7.658, 7.479], [7.442, 5.752, 11.65], [4.779, 6.448, 12.003], [4.934, 10.178, 11.292], [8.114, 7.74, 5.109], [9.161, 1.49, 23.934], [5.58, 4.161, 14.641], [8.054, 4.93, 20.339], [6.352, 1.488, 23.984], [9.162, 4.992, 23.931], [8.059, 8.594, 20.281], [1.422, 3.239, 22.172], [3.917, 8.488, 23.935], [2.836, 8.428, 20.239], [0.159, 4.916, 20.027], [1.741, 8.448, 18.406], [10.456, 10.237, 23.56], [7.978, 6.736, 18.252], [4.259, 3.264, 19.824], [3.912, 1.495, 23.93], [5.388, 5.048, 20.176], [7.789, 1.489, 22.461], [5.284, 1.457, 19.874], [3.953, 6.738, 21.975], [8.193, 10.045, 18.165], [9.168, 8.49, 23.934], [8.139, 3.452, 18.264], [2.829, 3.156, 18.401], [3.909, 4.992, 23.935], [6.351, 4.988, 23.985], [3.947, 3.246, 21.975], [6.838, 5.016, 18.719], [5.206, 6.739, 23.561], [6.868, 8.415, 18.575], [2.541, 4.99, 22.459], [9.432, 3.235, 19.826], [1.555, 4.83, 18.603], [4.22, 6.732, 19.888], [6.672, 3.239, 22.171], [10.459, 6.739, 23.556], [2.038, 8.012, 16.315], [5.552, 3.495, 18.204], [8.089, 1.489, 20.195], [0.124, 1.427, 20.168], [9.198, 3.238, 21.977], [0.473, 6.819, 15.913], [1.518, 1.508, 18.732], [7.789, 4.989, 22.46], [4.184, 10.26, 19.832], [9.201, 10.238, 21.977], [1.102, 4.99, 23.982], [5.501, 6.72, 18.172], [9.417, 10.281, 19.813], [1.102, 1.488, 23.988], [6.358, 8.49, 23.986], [6.675, 10.238, 22.168], [5.201, 3.239, 23.558], [2.963, 6.692, 18.286], [2.763, 10.253, 18.363], [6.677, 6.74, 22.174], [5.209, 10.237, 23.559], [1.425, 10.24, 22.172], [3.952, 10.236, 21.978], [0.208, 8.709, 19.701], [9.202, 6.74, 21.974], [0.218, 0.145, 17.822], [2.544, 8.49, 22.461], [2.538, 1.49, 22.461], [9.376, 5.422, 15.138], [2.847, 4.998, 20.268], [1.428, 6.741, 22.166], [1.424, 4.866, 16.489], [10.452, 3.238, 23.561], [2.813, 1.442, 20.35], [7.794, 8.489, 22.462], [1.108, 8.488, 23.984], [7.876, 7.982, 12.729], [4.841, 2.506, 15.207], [1.362, 5.878, 14.206], [9.169, 3.686, 14.58], [2.206, 3.074, 14.308], [9.534, 6.789, 19.801], [4.551, 9.985, 15.353], [9.719, 2.349, 15.423], [2.217, 7.299, 12.005], [6.16, 5.998, 15.368], [0.406, 6.693, 17.961], [6.508, 8.51, 16.268], [3.811, 5.233, 15.203], [9.63, 3.462, 12.845], [3.631, 1.122, 14.153], [6.799, 1.66, 18.288], [9.602, 8.337, 15.631], [7.056, 0.623, 16.066], [5.371, 8.534, 19.971], [2.196, 4.613, 14.956], [9.255, 0.033, 16.233], [7.841, 7.22, 14.761], [4.398, 7.114, 16.3]]}, "structure_after_r2SCAN": {"cell_angstrom": [10.5, 10.5, 29.0], "elements": "Si O Si O O O O O O Si O O Si O O O Si O O O Si O O O Si O O O O O Si O Si Si Si Si Si Si O O O O O Si Si O O O Si O O Si O Si Si O O Si O Si O O O O Si O O O O O Si O O Hf O O O O O O O O Hf Hf O Hf O O Hf O O O O O O O O O Hf Hf Hf Hf Hf Hf Hf O Hf O O O O O Hf Hf Hf Hf O O O Hf O O O Hf O O O Hf O O O O O Hf Hf O O O O Hf O Hf O O O O V O Gd O O O O O O O O Gd Gd O O O V Gd Gd Gd", "tags": "0010100110000100011111110000010100001110001101101101011001100100011011102112212211121121212121122212121112211112112122112222112222121221121212211111111111111111111111", "positions_angstrom": [[4.132, 8.754, 5.714], [2.688, 8.373, 5.012], [1.239, 0.124, 11.61], [7.721, 10.191, 6.075], [6.373, 10.135, 17.007], [3.812, 10.216, 6.322], [1.936, 1.716, 5.832], [4.023, 2.734, 10.037], [4.621, 8.802, 11.839], [5.612, 3.394, 6.426], [0.353, 2.418, 7.922], [10.269, 0.332, 6.428], [8.254, 7.881, 8.249], [9.415, 2.791, 10.123], [8.756, 3.938, 7.684], [3.432, 5.638, 8.132], [9.342, 2.672, 8.516], [1.985, 1.101, 10.531], [10.031, 6.99, 11.582], [6.006, 4.039, 12.797], [3.838, 7.452, 11.37], [5.747, 4.779, 10.227], [8.026, 1.694, 12.176], [1.261, 6.686, 9.728], [0.407, 1.832, 6.384], [3.043, 1.366, 8.102], [9.001, 9.326, 8.232], [4.945, 4.82, 6.002], [0.233, 7.231, 5.334], [0.827, 9.213, 10.855], [9.237, 6.753, 5.772], [3.677, 7.546, 9.747], [8.638, 3.799, 6.058], [2.546, 6.866, 8.757], [3.883, 5.871, 6.577], [1.753, 7.31, 5.859], [0.943, 7.599, 11.053], [6.784, 1.233, 11.33], [4.253, 0.027, 9.869], [9.83, 2.774, 5.557], [2.514, 5.866, 5.682], [5.71, 3.415, 8.03], [8.067, 3.186, 14.697], [6.684, 9.932, 15.359], [7.04, 8.724, 5.856], [6.568, 2.293, 10.162], [2.036, -0.04, 12.98], [8.46, 1.379, 8.038], [5.47, 3.334, 9.602], [10.351, 0.918, 11.878], [4.424, 7.41, 6.602], [8.396, 7.263, 11.378], [5.634, 8.903, 5.052], [6.041, 5.244, 11.752], [9.473, 2.24, 11.654], [9.16, 6.843, 7.395], [8.917, 5.226, 5.344], [3.297, 1.331, 9.66], [6.77, 10.212, 10.66], [3.354, 1.25, 6.533], [6.888, 8.104, 7.378], [8.06, 7.468, 9.794], [7.098, 3.296, 5.761], [4.581, 2.198, 6.022], [8.854, 0.055, 7.188], [1.156, 3.173, 17.439], [5.336, 0.869, 12.133], [1.863, 7.658, 7.479], [7.548, 5.895, 11.818], [4.801, 6.312, 12.004], [5.199, 10.05, 11.06], [8.114, 7.74, 5.109], [9.971, 1.566, 22.946], [6.098, 3.79, 14.819], [8.813, 5.025, 19.315], [7.162, 1.564, 22.996], [9.972, 5.068, 22.944], [8.87, 8.669, 19.345], [2.232, 3.315, 21.185], [4.727, 8.565, 22.947], [3.624, 8.53, 19.251], [0.947, 4.946, 19.14], [2.512, 8.617, 17.446], [11.266, 10.313, 22.573], [8.789, 6.854, 17.21], [5.067, 3.341, 18.829], [4.722, 1.571, 22.942], [6.174, 5.063, 19.07], [8.599, 1.566, 21.473], [6.116, 1.603, 18.78], [4.763, 6.814, 20.987], [9.087, 10.098, 17.194], [9.978, 8.567, 22.947], [8.937, 3.56, 17.284], [3.634, 3.236, 17.445], [4.719, 5.069, 22.948], [7.161, 5.064, 22.998], [4.757, 3.322, 20.987], [7.621, 5.153, 17.6], [6.016, 6.815, 22.573], [7.656, 8.521, 17.713], [3.351, 5.066, 21.471], [10.186, 3.3, 18.864], [2.335, 4.886, 17.751], [5.01, 6.841, 18.951], [7.482, 3.316, 21.184], [11.269, 6.815, 22.569], [2.778, 8.022, 15.363], [6.318, 3.636, 16.978], [8.893, 1.57, 19.2], [0.935, 1.43, 19.167], [10.008, 3.314, 20.99], [1.307, 6.742, 15.07], [2.334, 1.556, 17.77], [8.599, 5.066, 21.473], [5.036, 10.366, 18.865], [10.011, 10.314, 20.989], [1.912, 5.066, 22.994], [6.313, 6.942, 17.404], [10.197, 10.351, 18.896], [1.912, 1.564, 23.0], [7.168, 8.567, 22.999], [7.485, 10.314, 21.181], [6.011, 3.316, 22.571], [3.791, 6.791, 17.334], [3.683, 10.332, 17.361], [7.487, 6.817, 21.186], [6.019, 10.314, 22.571], [2.235, 10.316, 21.185], [4.762, 10.312, 20.99], [0.998, 8.818, 18.723], [10.012, 6.817, 20.987], [1.268, 0.06, 16.742], [3.354, 8.567, 21.473], [3.348, 1.566, 21.474], [10.078, 5.214, 14.779], [3.663, 5.083, 19.325], [2.238, 6.817, 21.179], [2.05, 4.769, 15.7], [11.262, 3.314, 22.573], [3.645, 1.512, 19.367], [8.604, 8.566, 21.474], [1.918, 8.564, 22.996], [8.007, 8.221, 12.575], [5.379, 1.982, 15.059], [2.008, 5.574, 13.39], [9.697, 3.519, 14.417], [2.886, 2.82, 13.753], [10.328, 6.842, 18.819], [5.317, 9.575, 14.598], [10.49, 2.158, 14.993], [2.322, 7.472, 11.945], [6.957, 5.634, 15.288], [1.283, 6.726, 17.095], [7.346, 8.429, 15.507], [4.473, 5.094, 14.742], [9.892, 3.455, 12.636], [3.914, 0.785, 13.994], [7.634, 1.71, 17.127], [10.4, 8.121, 14.772], [7.873, 0.453, 15.016], [6.174, 8.676, 19.136], [2.908, 4.427, 14.25], [10.167, -0.141, 15.212], [8.531, 6.914, 14.376], [5.124, 7.189, 15.479]]}, "run_times": ["melt and quench of 2 cells with the learned potential PET-MAD, 64 runs (166 atoms): 2,123 to 7,068 s each on 4 vCPUs (AMD EPYC, Intel Xeon).", "r²SCAN relaxation in VASP, 128 runs (166 atoms): 1,186 to 7,533 s each on 16 vCPUs (AMD EPYC, Intel Xeon).", "HSE06 single point in VASP, 4 runs (166 atoms): 1,596 to 2,105 s each on 16 vCPUs (AMD EPYC)."]}